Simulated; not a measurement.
{"formula": "TlLuMnSe3", "space_group": "Cmcm", "property": "band gap", "method": {"name": "HSE06, without phonons or spin–orbit coupling, but for the values that name the coupling", "program": "dft", "known_error": "In our tests on 44 magnetic insulators of 3d metals, HSE06 missed the measured gap, mostly an edge of absorption, by 0.7 eV on average, and was usually too wide."}, "notes": ["Whether the gap is direct is judged in the zone of the magnetic cell, which is twice as large as the crystal's primitive cell and folds its bands.", "That is with the moments along c, and is only an estimate, since a magnet's band edges may be other states in the two methods.", "The remaining notes are on the crystal's structure and ground state.", "r²SCAN+rVV10 can choose the wrong magnetic order, or give one to a crystal that really has none."], "values": {"band_gap_eV": 2.43, "gap_type": "indirect", "least_direct_gap_eV": 2.6, "band_gap_with_spin_orbit_eV": 2.35}, "structure": {"cell": {"a": 4.049, "b": 14.303, "c": 10.777}, "sites": [["Tl", "4c", 0, 0.2551, 0.25], ["Lu", "4a", 0, 0, 0], ["Mn", "4c", 0, 0.5456, 0.25], ["Se", "4c", 0, 0.939, 0.25], ["Se", "8f", 0, 0.3689, 0.5509]], "relaxed_in": "r²SCAN+rVV10", "starting_structure": "a calculated one from the Open Quantum Materials Database"}, "ground_state": {"method": "r²SCAN+rVV10", "program": "dft", "energy_above_hull_meV_per_atom": 31, "band_gap_eV": 1.81, "band_gap_with_spin_orbit_eV": 1.72, "magnetic_order": "antiferromagnetic"}, "notes_on_the_results": {"notes": ["The gap with spin–orbit coupling is HSE06's, less the 0.08 eV that the coupling takes from the gap in r²SCAN+rVV10 on this structure."]}, "run_times": {"this_property": ["HSE06 single point with band energies (24 atoms, 12 k-points, bands at 14 k-points, spin-polarised): 3.6 min on 32 vCPUs (Intel Xeon)."]}}